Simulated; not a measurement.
{"formula": "Ba4SnS5", "space_group": "I4", "property": "dielectric response", "method": {"name": "r²SCAN perturbation theory for the field, and r²SCAN+rVV10 finite displacements for the vibrations, at 0 K", "program": "dft", "known_error": "In our tests against measurements, in r²SCAN, electronic permittivities of main-group and closed-shell compounds were typically 4% too high (65 crystals)."}, "notes": ["The indices and the reflectance, at normal incidence, hold well below the gap and above the vibrations, and the polarisability is by Clausius and Mossotti's relation. A single permittivity is a mean over directions, and the single index and the reflectance follow from the mean electronic permittivity. The principal indices are listed lowest first, and the birefringence is their spread.", "Tensors have x along a and y in the plane of a and b, and a Born tensor is that of the atom at its site's listed position, with a row for each direction of the field. An element's sites are numbered in the structure's order.", "The listed frequencies are harmonic, at Γ and transverse, with each degenerate set given once, and a negative one is imaginary. Stability away from Γ wasn't calculated.", "The values leave out spin–orbit coupling.", "The remaining notes are on the crystal's structure and ground state.", "The gap in r²SCAN+rVV10 is typically 20 to 30% too narrow, by our tests."], "caution": "Some of these results are doubtful; see the notes after them.", "structure": {"cell": {"a": 9.921, "c": 6.36}, "sites": [["Ba", "8c", 0.1002, 0.2979, 0], ["Sn", "2a", 0, 0, 0.4881], ["S", "2a", 0, 0, 0.0888], ["S", "8c", 0.0968, 0.2942, 0.499]], "relaxed_in": "r²SCAN+rVV10", "starting_structure": "a calculated one from the Alexandria database"}, "values": {"static_permittivity": null, "electronic_permittivity": 5.29, "ionic_permittivity": null, "refractive_index": 2.3, "principal_refractive_indices": [2.266, 2.317, 2.317], "birefringence": 0.051, "reflectance_below_the_gap": 0.155, "electronic_polarisability_Å3_per_formula_unit": 44.0, "static_permittivity_tensor": null, "electronic_permittivity_tensor": [[5.37, 0, 0], [0, 5.37, 0], [0, 0, 5.14]], "born_charges_e": [{"site": "Ba", "mean": 2.62, "tensor": [[2.76, 0.11, -0.05], [0.1, 2.42, -0.08], [-0.09, -0.27, 2.66]]}, {"site": "Sn", "mean": 3.02, "tensor": [[3.49, -0.01, 0], [0.01, 3.49, 0], [0, 0, 2.08]]}, {"site": "S1", "mean": -2.5, "tensor": [[-2.1, 0.03, 0], [-0.03, -2.1, 0], [0, 0, -3.3]]}, {"site": "S2", "mean": -2.75, "tensor": [[-2.63, -0.25, 0.01], [-0.23, -3.25, 0.05], [-0.04, -0.22, -2.36]]}], "infrared_active_frequencies_cm-1": [-6, 69, 74, 84, 100, 108, 117, 168, 172, 173, 190, 192, 210, 243], "permittivity_that_each_adds": null, "other_optical_frequencies_cm-1": [73, 84, 107, 152, 180, 210], "highest_polar_longitudinal_frequency_cm-1": 285}, "ground_state": {"method": "r²SCAN+rVV10", "program": "dft", "energy_above_hull_meV_per_atom": 41, "magnetic_order": "none"}, "notes_on_the_results": {"notes": ["The static permittivity is too unsure to count as a result. A polar vibration, at 6i cm⁻¹, is too near zero to tell whether the crystal would distort, since for such a vibration a real frequency under 20 cm⁻¹ can't be told from an imaginary one. From the electrons and the real vibrations alone, the static permittivity would be 15.8 in the plane of a and b and 13.1 along c, with a mean of 14.9. That leaves out a polar vibration that came out imaginary or at zero, so a real crystal's value may be far higher for a field along that vibration's dipole.", "The lowest optical vibration's kinetic energy is 65% Sn, 23% S and 11% Ba, and the highest one's 78% S and 22% Sn.", "By site, the lowest vibration's kinetic energy is 65% Sn, 23% S2 and 11% Ba."]}, "run_times": {"this_property": ["r²SCAN+rVV10 finite-difference Γ-point phonons with their ground state (10 atoms, 45 k-points): 38 s on 16 vCPUs (AMD EPYC).", "r²SCAN DFPT permittivity and Born charges with their ground state (10 atoms, 45 k-points, 6×6×6 k-mesh for the density and further k-points of its own for the field's response): 43 s on 16 vCPUs (AMD EPYC).", "Together these used 22 vCPU-minutes."]}}